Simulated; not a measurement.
{"formula": "C13H11CuN3O6", "space_group": "P-1", "property": "band gap", "method": {"name": "HSE06, without phonons or spin–orbit coupling", "program": "dft", "known_error": "In our tests on nine magnetic oxides of copper, HSE06's gap was always wider than the measured one, by 1.4 eV on average."}, "notes": ["The least direct gap is taken within one spin.", "Excitations within a partly filled d shell can absorb light far below this gap.", "Coordinates of k are in the reciprocal axes of the conventional cell.", "The remaining notes are on the crystal's structure and ground state.", "r²SCAN binds monovalent Cu in oxides too weakly against divalent Cu and the metal, by about 0.1 eV for each Cu atom in our test against measurement. So it makes Cu₂O unstable against CuO and Cu, though the real one is stable.", "r²SCAN+rVV10 can choose the wrong magnetic order, or give one to a crystal that really has none."], "caution": "The crystal's structure or ground state is in some doubt; see the notes after the results.", "structure": {"cell": {"a": 6.682, "b": 7.038, "c": 14.858, "alpha": 75.37, "beta": 87.21, "gamma": 68.87}, "sites": [["Cu", "2i", 0.1018, 0.4321, 0.2312], ["C", "2i", -0.0017, 0.1841, 0.5932], ["C", "2i", 0.0781, 0.7053, 0.3396], ["C", "2i", 0.1492, 0.1571, 0.1151], ["C", "2i", 0.1746, 0.2097, 0.5446], ["C", "2i", 0.1798, 0.4529, 0.6301], ["C", "2i", 0.1932, 0.0784, 0.0375], ["C", "2i", 0.2498, 0.6087, 0.661], ["C", "2i", 0.2622, 0.709, 0.2776], ["C", "2i", 0.2597, 0.4337, 0.0469], ["C", "2i", 0.2659, 0.3472, 0.5618], ["C", "2i", 0.2692, 0.1862, 0.9595], ["C", "2i", 0.3042, 0.3671, 0.9659], ["C", "2i", 0.3122, 0.1206, 0.8733], ["O", "2i", 0.1564, 0.6624, 0.734], ["O", "2i", 0.2861, 0.6069, 0.2148], ["O", "2i", 0.3162, 0.9303, 0.7769], ["O", "2i", 0.3151, 0.1645, 0.3407], ["O", "2i", 0.3771, 0.806, 0.2882], ["O", "2i", 0.3825, 0.6762, 0.6177], ["N", "2i", 0.0159, 0.4206, 0.6769], ["N", "2i", 0.1808, 0.3318, 0.1204], ["N", "2i", 0.2653, 0.9652, 0.8631], ["H", "2i", 0.0779, 0.9198, 0.4193], ["H", "2i", 0.0852, 0.081, 0.1756], ["H", "2i", 0.1672, 0.9353, 0.0378], ["H", "2i", 0.2398, 0.1258, 0.4916], ["H", "2i", 0.2614, 0.8202, 0.7712], ["H", "2i", 0.2842, 0.5728, 0.0544], ["H", "2i", 0.3626, 0.0323, 0.3218], ["H", "2i", 0.3626, 0.4561, 0.9071], ["H", "2i", 0.4011, 0.3703, 0.5236], ["H", "2i", 0.3866, 0.2033, 0.8179], ["H", "2i", 0.4429, 0.197, 0.3479]], "relaxed_in": "r²SCAN+rVV10", "starting_structure": "a measured one from the Crystallography Open Database"}, "values": {"band_gap_eV": 3.65, "gap_type": "indirect, but nearly direct", "valence_top_at": "zone-boundary point k = (0.5, 0.5, 0)", "conduction_bottom_at": "zone-boundary point k = (0, 0, 0.5)", "least_direct_gap_eV": 3.66, "least_direct_gap_at": "Γ", "sizes_of_the_largest_moments_within_atomic_spheres_μB": {"Cu": 0.73}}, "ground_state": {"method": "r²SCAN+rVV10", "program": "dft", "energy_above_hull_meV_per_atom": 256, "band_gap_eV": 1.76, "magnetic_order": "ferromagnetic", "kind_of_order_is_decided_in_this_method": false}, "notes_on_the_results": {"notes": ["Both edges belong to the minority spin.", "The remaining notes are on the crystal's structure and ground state.", "The magnetic order is undecided, since the lowest states are too close to rank with confidence."]}, "run_times": {"this_property": ["HSE06 single point with band energies (68 atoms, 12 k-points, bands at 7 k-points, spin-polarised): 69 s on 32 vCPUs (Intel Xeon)."]}}